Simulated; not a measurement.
{"formula": "MgCd3Te4", "space_group": "Amm2", "property": "point defect", "of": {"defect": "interstitial H"}, "method": {"name": "HSE06 supercell at one k-point, with the atoms held where r²SCAN+rVV10 left them after a search in PBEsol, and corrected for its size", "program": "VASP 6.6.1, with our DFT code for the band gap and the permittivities, and pydefect 0.10.1 for the correction", "known_error": "Hydrogen's levels were 0.09 eV from measured ones on average in eight semiconductors."}, "notes": ["Charges from +1 to −1 were calculated, in a supercell of 48 atoms whose images lie 12.2 Å apart. There, at one mean-value k-point, away from Γ, VASP relaxed eleven defect structures with PBEsol, and then, with r²SCAN+rVV10, the best at each charge that the defect held. A relaxation stops, often at its first step in the second functional, once it is predicted to gain under 4 meV more in the first or 8 meV in the second, and that gain is counted. One that runs out of steps may have up to 50 meV left. The size correction (after Kumagai and Oba) uses a static permittivity of 9.5.", "Only its likeliest places were calculated, so a lower one may have been missed. Only the nearest neighbours are listed, so longer bonds may be left out.", "The remaining notes are on the crystal's structure and ground state.", "The gap in r²SCAN+rVV10 is typically 20 to 30% too narrow, by our tests.", "With spin–orbit coupling a gap in r²SCAN+rVV10 is usually too narrow, so it needn't be nearer the real one than the gap without."], "structure": {"cell": {"a": 4.596, "b": 9.184, "c": 12.992}, "sites": [["Mg", "2a", 0, 0, 0], ["Cd", "2a", 0, 0, 0.498], ["Cd", "4e", 0.5, 0.2488, 0.249], ["Te", "2b", 0.5, 0, 0.1212], ["Te", "2b", 0.5, 0, 0.6239], ["Te", "4d", 0, 0.247, 0.8752]], "relaxed_in": "r²SCAN+rVV10", "starting_structure": "a calculated one, made by putting other elements into a structure from the Materials Project or the Crystallography Open Database and relaxing it with the learned potential PET-OMat"}, "values": {"host_band_gap_eV": 1.92, "stable_charges": [1, -1], "transition_levels": [{"charges": "+1/-1", "above_valence_band_eV": 1.12, "below_conduction_band_eV": 0.8}]}, "ground_state": {"method": "r²SCAN+rVV10", "program": "our DFT code", "energy_above_hull_meV_per_atom": 2, "magnetic_order": "none"}, "notes_on_the_results": {"notes": ["VASP then ran HSE06 on three of the defect's structures and on the perfect cell, with the atoms held. Those are the states that were stable in r²SCAN or might become so, and the hybrid hasn't tested any other charge. The valence-band top is the perfect cell's highest level, moved by r²SCAN's step from its k-point to the true top, and the gap of 1.9 eV is HSE06's by our DFT code. These values leave out spin–orbit coupling, which narrows the ground state's gap by 0.25 eV.", "As the Fermi level rises through the gap, the defect's charge goes from +1 to −1. (+1/−1) lies 1.12 eV above the valence-band top and 0.80 eV below the conduction-band bottom. It takes more than one electron at once (negative U), and there the charge 0 lies 0.70 eV higher.", "Counting from the valence-band top, the study from r²SCAN+rVV10's energies, in the same gap, has (+1/−1) at 1.00 eV.", "At a charge of +1, it has 1 Te at 1.68 Å. At a charge of −1, it has 2 Mg at 1.90 Å, and 2 Mg atoms have moved 0.7 to 0.8 Å towards it."]}, "run_times": {"this_property": ["Our DFT code, r²SCAN single point, 2 runs (8 atoms): 6 s (32 k-points) and 13 s (128 k-points) on 4 vCPUs (AMD EPYC).", "Our DFT code, r²SCAN single point with band energies, 3 runs (8 atoms): from 6 s (32 k-points, bands at 10 k-points) to 23 s (32 k-points, bands at 63 k-points) on 4 vCPUs, summing to 42 s.", "Our DFT code, HSE06 single point with band energies (8 atoms, 45 k-points, bands at 1 k-point): 48 s on 16 vCPUs (AMD EPYC).", "Our DFT code, r²SCAN DFPT Γ-point phonons, permittivity and Born charges with their ground state (8 atoms, 54 k-points, 250-point k-mesh for the density and further k-points of its own for the field's response): 3.9 min on 4 vCPUs (AMD EPYC 9R45).", "pydefect, finite-size charge corrections, 15 runs: 2 to 3 s each on 4 vCPUs, summing to 33 s.", "Its runs, timed or not, include those on the perfect crystal, and the semilocal search for the defect's structures."]}}